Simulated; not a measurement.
{"step": "N2* → 2 N*", "face": "IrSi(011)", "about": "Part of a network of reactions for the thermal atomic layer deposition of IrSi on itself. The slab was cut from the crystal at rev-vdW-DF2's lattice (a = 5.556, b = 3.295, c = 6.265 Å), and is 7.4 Å thick, with its lowest 50% of atoms held and Si outermost. In rev-vdW-DF2 it had the lowest surface energy, by only 1 to 3%, of 38 endings of 9 low-index faces that aren't polar, each in its smallest cell, at chemical potentials midway between those of the film's equilibria with its two neighbouring solids. In rev-vdW-DF2's tests of this slab with Cl, CO and an adatom, a finer k-mesh than the energies' moved an energy of adsorption by up to 0.03 eV (1.6%), and more held layers by 0.07 eV (4.1%), where the percentages are of those energies' mean size.", "method": "Plane-wave PAW DFT in our DFT code. rev-vdW-DF2 made the structures and vibrations, from starts that learned potentials proposed, and r²SCAN+rVV10, optB88-vdW and RPBE are single points on those structures. optB88-vdW is close kin to rev-vdW-DF2, so their agreement shows little, and RPBE has no dispersion, so it binds large fragments too weakly. A star marks what is adsorbed. Each fragment is alone in its cell on a clean face, where a film that grows is crowded and rough. Energies are electronic, with no zero-point energy unless they say so. The slab is Ir48Si48, with its lowest 48 atoms held, in a cell of 1.57 nm² by 25 Å, with a dipole correction. Its k-mesh is 2×2 shifted for structures and 2×2 shifted for energies, which are extrapolated from a Gaussian smearing of 0.2 eV. Each energy had a search for lower electronic states. rev-vdW-DF2's also tested for a magnet, and the other methods have spin only where it found one. Wavenumbers are with the slab held still, so by the reduced mass the stretch of a bond to one of its atoms is too low, by up to about half where that atom is much the lighter. Reactants and products are each at their lowest found, and apart, from runs that aren't among those timed here. Free molecules and solids were relaxed in rev-vdW-DF2 too, in cells and meshes of their own, and each method has one cutoff for them and the slab. Atoms count as bonded within 1.22 times the sum of their covalent radii plus 0.1 Å, and hollows of different stacking aren't told apart.", "search": "The learned potential PET-MAD began 18 scans and 40 guesses with the bonds half made, and refined the lowest, which it also tried at 24 other places. Another learned potential climbed from 32 copies of the lowest tops. DFT tried 4 of the lowest paths, and a lower one may exist. Moves between sites and conformers are taken to be faster than the step. One calculator jumped between all these structures, which is the likely cause of any warning on its trajectory's energy.", "known_errors": ["Against 15 barriers of small molecules on Ru, Rh, Ir and NiAl, derived from measurements (three are those of functionals that match molecular beams, one of them RPBE), the mean absolute error was 0.41 eV (46% of the mean size) in rev-vdW-DF2, 0.50 (55%) in r²SCAN+rVV10, 0.35 (39%) in optB88-vdW and 0.16 (18%) in RPBE. On average rev-vdW-DF2 put the 7 from the gas 0.56 eV (77%) too low, the 5 splittings on the surface 0.29 eV (31%) too low and the 3 recombinations 0.28 eV (22%) too high. In rev-vdW-DF2, 29 differences between them of over 0.2 eV (0.87 on average) were 58% off, and 86% had the right sign. So rev-vdW-DF2 missed our pass mark (0.2 eV and 25%, with differences under 50% off and 85% right in sign). RPBE met it. Trends between faces are barely tested. No measured case had a halogen, a precursor or a large ligand, or was on Mo or a silicide.", "A random 162 steps were searched again on PET-MAD alone, about three times as hard and from another seed. In rev-vdW-DF2 its top was over 0.1 eV lower (about 14% of a typical barrier) in 24, and that much higher in 11. Only 10 of the lower ones were converged saddles that lead to the products, and those were at most 0.5 eV lower.", "As a test of the program alone, VASP made r²SCAN+rVV10 single points on the same structures for 1099 steps of smaller fragments without spin. Its barriers differed from our DFT code's by a mean 0.004 eV (0.6% of their mean size), and by at most 0.03."], "outcome": "The top is a saddle that was converged on DFT's forces, with a negative curvature along its mode. DFT relaxations from its two sides gave the structures before and after it. Those could stop at 0.05 eV/Å, so either may be a shelf and no true minimum.", "top_above_the_reactants_eV": {"rev-vdW-DF2": 2.98, "r²SCAN+rVV10": 3.03, "optB88-vdW": 3.1, "RPBE": 3.54, "range": "0.56 eV, 18% of their mean size (0.12 eV without RPBE)"}, "top_above_the_free_molecule_eV": {"rev-vdW-DF2": 2.87, "r²SCAN+rVV10": 2.88, "optB88-vdW": 2.96, "RPBE": 3.6, "range": "0.73 eV, 24% of their mean size (0.09 eV without RPBE)", "signs": "agree"}, "reaction_energy_eV": {"rev-vdW-DF2": 1.53, "r²SCAN+rVV10": 1.61, "optB88-vdW": 1.56, "RPBE": 2.19, "range": "0.66 eV, 38% of their mean size (0.08 eV without RPBE)", "signs": "agree"}, "rates": {"about": "By transition-state theory, at kT/h over the highest in free energy of the top and the two sides, with no tunnelling, diffusion or count of equivalent paths. Where two fragments meet, a constant is per site, and is to be multiplied by both coverages. The adsorbate's atoms vibrate harmonically on a rigid slab, with imaginary modes and those under 50 cm⁻¹ raised to that, which understates the entropy of what is loosely bound.", "°C": [200, 300, 400], "forward": {"rev-vdW-DF2_zero_point_change_to_the_top_eV": -0.02, "rev-vdW-DF2_prefactor_over_the_top_at_300_°C_per_s": "3.3e+09", "log10_rate_constant_per_s": {"rev-vdW-DF2": [-22.0, -16.5, -12.7], "r²SCAN+rVV10": [-22.5, -17.0, -13.1], "optB88-vdW": [-23.3, -17.6, -13.6], "RPBE": [-27.9, -21.5, -16.9], "range": [5.9, 5.0, 4.2], "range_without_RPBE": [1.3, 1.1, 0.9]}}, "backward": {"rev-vdW-DF2_zero_point_change_to_the_top_eV": -0.04, "rev-vdW-DF2_prefactor_over_the_top_at_300_°C_per_s": "1.2e+13", "log10_rate_constant_per_s": {"rev-vdW-DF2": [-2.0, 0.7, 2.6], "r²SCAN+rVV10": [-1.7, 1.0, 2.8], "optB88-vdW": [-3.0, -0.1, 1.9], "RPBE": [-1.0, 1.5, 3.3], "range": [2.0, 1.6, 1.4], "range_without_RPBE": [1.3, 1.1, 0.9]}}, "from_the_gas": {"about": "Of an ideal gas that is trapped at every collision, and then either leaves or takes this step, on 15 sites a nm².", "collisions_per_site_and_s_at_10_Pa": [15000.0, 14000.0, 13000.0], "log10_chance_per_collision": {"rev-vdW-DF2": [-34.2, -28.8, -25.0], "r²SCAN+rVV10": [-34.3, -28.9, -25.1], "optB88-vdW": [-35.1, -29.6, -25.7], "RPBE": [-41.9, -35.2, -30.5], "range": [7.7, 6.4, 5.5], "range_without_RPBE": [0.9, 0.8, 0.7]}}}, "in_rev-vdW-DF2": {"apart": {"N2*": "no bond to the slab", "N*": "N to 2 Ir and 1 Si"}, "along_the_path": {"before": {"eV_against_the_top_on_the_structures_mesh": -1.26, "parting_N1–N2_Å": 1.39, "bonded": "N to 1 Ir and 1 Si (×2)"}, "top": {"eV_against_the_top_on_the_structures_mesh": 0.0, "parting_N1–N2_Å": 2.06, "bonded": "N to 1 Ir and 1 Si; N to 2 Ir and 1 Si"}, "after": {"eV_against_the_top_on_the_structures_mesh": -1.17, "parting_N1–N2_Å": 2.75, "bonded": "N to 2 Ir and 2 Si (×2)"}}, "at_the_top": {"bonds_to_the_slab_Å": {"N1–Si(s)": [1.75], "N1–Ir(s)": [2.01], "N2–Si(s)": [1.73], "N2–Ir(s)": [2.07, 2.27]}, "bader_charge_e": -2.27, "bader_charges_e": {"N1": -1.06, "N2": -1.21}, "work_function_eV": {"clean": 4.95, "with_it": 5.12}, "d_band_centre_of_the_bonded_atoms_when_clean_eV": -2.11, "largest_move_of_a_slab_atom_Å": 0.5, "wavenumbers_cm-1": "326i 238 403 448 590 632", "structure_Å": "N1 0.00 0.00 1.14; N2 -2.03 -0.17 0.84; Ir(s) -0.43 -1.03 -0.53; Si(s) -0.12 1.46 0.19; Ir(s) -2.39 0.95 -0.88; Si(s) -2.85 -1.59 0.29"}}, "notes": ["No barrier was sought between the gas and its adsorbed state."], "run_times": ["a search for a fragment's poses with the learned potential PET-MAD (98 atoms): 173 s on 16 vCPUs (AMD EPYC).", "a search for a step's saddles with the learned potential PET-MAD (98 atoms): 1,485 s on 16 vCPUs (AMD EPYC).", "rev-vdW-DF2 search for a saddle and its ends in our DFT code, with the learned potential PET-MAD choosing the steps, 2 runs (98 atoms): 1,260 to 1,502 s each on 16 vCPUs (Intel Xeon).", "rev-vdW-DF2 relaxation of a slab in our DFT code (96 atoms): 55 s on 16 vCPUs (AMD EPYC).", "rev-vdW-DF2 single point on a slab in our DFT code, with a search for lower electronic states, 3 runs (96 to 98 atoms): 29 to 378 s each on 16 vCPUs (AMD EPYC).", "r²SCAN+rVV10 single point on a slab in our DFT code, with a search for lower electronic states, 2 runs (96 to 98 atoms): 116 to 358 s each on 16 vCPUs (AMD EPYC, Intel Xeon).", "optB88-vdW single point on a slab in our DFT code, with a search for lower electronic states, 2 runs (96 to 98 atoms): 31 to 54 s each on 16 vCPUs (AMD EPYC).", "RPBE single point on a slab in our DFT code, with a search for lower electronic states, 2 runs (96 to 98 atoms): 21 to 28 s each on 16 vCPUs (AMD EPYC).", "searches for saddles and their ends with a learned potential, and not DFT (98 atoms): 16 s on one shared H100.", "rev-vdW-DF2 force constants of an adsorbate by finite differences in our DFT code (98 atoms): 481 s on 16 vCPUs (Intel Xeon)."]}